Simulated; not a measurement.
{"formula": "Sr6SnO8", "space_group": "Fm-3m", "property": "point defect", "of": {"defect": "interstitial O"}, "method": {"name": "HSE06 supercell at one k-point, with the atoms held where r²SCAN left them after a search in PBEsol, and corrected for its size", "program": "VASP 6.6.1, with our DFT code for the band gap and the permittivities, and pydefect 0.10.1 for the correction"}, "notes": ["Each charge's spin was chosen at a k-point that splits degenerate levels, and in PBEsol unless another came close there, so a higher one may be the true one. Only its likeliest places were calculated, so a lower one may have been missed. Only the nearest neighbours are listed, so longer bonds may be left out.", "The remaining notes are on the crystal's structure and ground state.", "The gap in r²SCAN is typically 20 to 30% too narrow, by our tests."], "caution": "Some of these results are doubtful; see the notes after them.", "values": {"host_band_gap_eV": 3.97, "stable_charges": [1, 0, -1, -2], "transition_levels": [{"charges": "+1/0", "above_valence_band_eV": 0.86, "below_conduction_band_eV": 3.11}, {"charges": "0/-1", "above_valence_band_eV": 2.9, "below_conduction_band_eV": 1.07}, {"charges": "-1/-2", "above_valence_band_eV": 3.31, "below_conduction_band_eV": 0.66}]}, "structure": {"cell": {"a": 10.135}, "sites": [["Sr", "24d", 0, 0.25, 0.25], ["Sn", "4a", 0, 0, 0], ["O", "8c", 0.25, 0.25, 0.25], ["O", "24e", 0.2105, 0, 0]], "relaxed_in": "r²SCAN", "starting_structure": "a calculated one, made by putting other elements into a structure from the Materials Project or the Crystallography Open Database and relaxing it with the learned potential PET-OMat"}, "ground_state": {"method": "r²SCAN", "program": "our DFT code", "energy_above_hull_meV_per_atom": 31, "magnetic_order": "none"}, "notes_on_the_results": {"notes": ["Charges from +2 to −2 were calculated, in a supercell of 60 atoms whose images lie 10.1 Å apart. There, at one mean-value k-point, away from Γ, VASP relaxed 18 defect structures with PBEsol, and then, with r²SCAN, the best at each charge that the defect held. A relaxation stops, often at its first step in the second functional, once it is predicted to gain under 4 meV more in the first or 8 meV in the second, and that gain is counted. One that runs out of steps may have up to 50 meV left. The size correction (after Kumagai and Oba) uses a static permittivity of 12.1.", "VASP then ran HSE06 on five of the defect's structures and on the perfect cell, with the atoms held. Those are the states that were stable in r²SCAN or might become so, and the hybrid hasn't tested any other charge. The valence-band top is the perfect cell's highest level, moved by r²SCAN's step from its k-point to the true top, and the gap of 4.0 eV is HSE06's by our DFT code. These values leave out spin–orbit coupling, which hardly changes the ground state's gap.", "As the Fermi level rises through the gap, the defect's charge goes from +1 to 0, then −1, then −2. (+1/0) lies 0.86 eV above the valence-band top and 3.11 eV below the conduction-band bottom. (0/−1) lies 2.90 eV above the valence-band top and 1.07 eV below the conduction-band bottom. (−1/−2) lies 3.31 eV above the valence-band top and 0.66 eV below the conduction-band bottom.", "Counting from the valence-band top, the study from r²SCAN's energies, in the same gap, has (+1/0) at 0.85 eV; (0/−1) at 2.71 eV; (−1/−2) at 3.25 eV.", "At a charge of −2, it has 3 Sr at 2.38 Å and 3 O at 2.70 Å. At a charge of −1, with one unpaired electron and 81% of the atoms' spin on one O, it has 1 O at 2.27 Å and 2 Sr at 2.52 Å. At a charge of 0, it has 1 O at 1.52 Å. At a charge of +1, with one unpaired electron and 93% of the atoms' spin on two O, it has 1 O at 1.37 Å.", "At a charge of +1, HSE06 leaves a force of 1.5 eV/Å, net of any in the perfect cell, on an atom, so that state might gain up to some tenths of an eV by relaxing.", "HSE06 often makes so wide a gap too narrow, by a few tenths of an eV or, in the widest, by over 2 eV, so levels may lie further from one edge or both than is given, and one just inside the true gap may be missed."], "on_the_method": {"known_error": "This sort of defect wasn't checked systematically, but donors' levels deeper than 0.1 eV were 0.3 eV from measured ones on average, and anion vacancies' 0.5 eV."}}, "run_times": {"this_property": ["Our DFT code, r²SCAN single point (15 atoms, 4×4×4 k-mesh): 11 s on 4 vCPUs (Intel Xeon 6975P-C).", "Our DFT code, HSE06 single point (15 atoms, 4×4×4 k-mesh): 19 s on 16 vCPUs (Intel Xeon 6975P-C).", "Our DFT code, r²SCAN single point with band energies (15 atoms, 4×4×4 k-mesh, bands at 4 k-points): 7 s on 4 vCPUs (Intel Xeon Platinum 8488C).", "Our DFT code, r²SCAN DFPT Γ-point phonons, permittivity and Born charges with their ground state (15 atoms, 4×4×4 k-mesh, further k-points of its own for the field's response): 35 s on 16 vCPUs (AMD EPYC).", "pydefect, finite-size charge corrections, 21 runs: 2 to 4 s each on 4 vCPUs, summing to 57 s.", "Its runs, timed or not, include those on the perfect crystal, and the semilocal search for the defect's structures."]}}